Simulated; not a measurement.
{"formula": "Ba3SrMg4F16", "space_group": "Cm", "property": "electric field gradients and quadrupole couplings", "method": {"name": "r²SCAN", "program": "dft", "known_error": "In our tests on 74 crystals, 83 quadrupole couplings of various elements lay typically 10% from the measured ones, and within 25% four times in five, though small ones can be far off."}, "notes": ["The gradients are for atoms at rest. Vzz is the tensor's principal value of largest size. A coupling is the size of eQVzz/h, for the isotope's tabulated quadrupole moment Q (Stone, IAEA, INDC(NDS)-0833, 2021). A site's number counts its element's sites in the structure's order.", "The remaining notes are on the crystal's structure and ground state.", "The gap of a halide in r²SCAN is typically 25 to 35% too narrow, by our tests."], "caution": "Some of these results are doubtful; see the notes after them.", "values": {"sites": {"Ba1": {"Vzz_1e21_V_per_m2": 13.9, "asymmetry": 0.2, "isotope": "137Ba", "quadrupole_coupling_size_MHz": 79.1, "highest_NQR_line_MHz": 39.8}, "Ba2": {"Vzz_1e21_V_per_m2": 14.9, "asymmetry": 0.19, "isotope": "137Ba", "quadrupole_coupling_size_MHz": 84.9, "highest_NQR_line_MHz": 42.7}, "Ba3": {"Vzz_1e21_V_per_m2": 12.9, "asymmetry": 0.09, "isotope": "137Ba", "quadrupole_coupling_size_MHz": 73.6, "highest_NQR_line_MHz": 36.8}, "Sr": {"Vzz_1e21_V_per_m2": 7.56, "asymmetry": 0.51, "isotope": "87Sr", "quadrupole_coupling_size_MHz": 55.8, "highest_NQR_line_MHz": 9.09}, "Mg1": {"Vzz_1e21_V_per_m2": 0.86, "asymmetry": 0.35, "Vzz_axis": "along b (towards a neighbouring F)", "isotope": "25Mg", "quadrupole_coupling_size_MHz": 4.15, "highest_NQR_line_MHz": 1.22}, "Mg2": {"Vzz_1e21_V_per_m2": 0.9, "asymmetry": 0.5, "Vzz_axis": "along b (towards a neighbouring F)", "isotope": "25Mg", "quadrupole_coupling_size_MHz": 4.32, "highest_NQR_line_MHz": 1.24}, "Mg3": {"Vzz_1e21_V_per_m2": -0.99, "asymmetry": 0.76, "Vzz_axis": "along a (towards a neighbouring F)", "isotope": "25Mg", "quadrupole_coupling_size_MHz": 4.78, "highest_NQR_line_MHz": 1.31}, "Mg4": {"Vzz_1e21_V_per_m2": 0.99, "asymmetry": 0.62, "Vzz_axis": "along b (towards a neighbouring F)", "isotope": "25Mg", "quadrupole_coupling_size_MHz": 4.75, "highest_NQR_line_MHz": 1.34}, "F1": {"Vzz_1e21_V_per_m2": 4.02, "asymmetry": 0.4}, "F2": {"Vzz_1e21_V_per_m2": 4.06, "asymmetry": 0.21}, "F3": {"Vzz_1e21_V_per_m2": 4.02, "asymmetry": 0.24}, "F4": {"Vzz_1e21_V_per_m2": 3.78, "asymmetry": 0.47}, "F5": {"Vzz_1e21_V_per_m2": 1.38, "asymmetry": 0.24}, "F6": {"Vzz_1e21_V_per_m2": 1.49, "asymmetry": 0.11}, "F7": {"Vzz_1e21_V_per_m2": 1.97, "asymmetry": 0.63}, "F8": {"Vzz_1e21_V_per_m2": 1.85, "asymmetry": 0.55}, "F9": {"Vzz_1e21_V_per_m2": 3.07, "asymmetry": 0.31}, "F10": {"Vzz_1e21_V_per_m2": 3.6, "asymmetry": 0.22}, "F11": {"Vzz_1e21_V_per_m2": 3.52, "asymmetry": 0.33}, "F12": {"Vzz_1e21_V_per_m2": 3.25, "asymmetry": 0.22}, "F13": {"Vzz_1e21_V_per_m2": 1.75, "asymmetry": 0.85}, "F14": {"Vzz_1e21_V_per_m2": 2.08, "asymmetry": 0.37}, "F15": {"Vzz_1e21_V_per_m2": 1.62, "asymmetry": 0.27}, "F16": {"Vzz_1e21_V_per_m2": 1.31, "asymmetry": 0.81}}}, "structure": {"cell": {"a": 18.437, "b": 4.078, "c": 11.54, "beta": 128.23}, "sites": [["Ba", "2a", 0, 0, 0], ["Ba", "2a", 0.0045, 0, 0.5017], ["Ba", "2a", 0.2978, 0, 0.0508], ["Sr", "2a", 0.3107, 0, 0.5657], ["Mg", "2a", 0.5651, 0, 0.7959], ["Mg", "2a", 0.5645, 0, 0.2948], ["Mg", "2a", 0.7357, 0, 0.2246], ["Mg", "2a", 0.7368, 0, 0.7118], ["F", "2a", 0.0662, 0, 0.2939], ["F", "2a", 0.0724, 0, 0.7984], ["F", "2a", 0.2303, 0, 0.212], ["F", "2a", 0.2334, 0, 0.6995], ["F", "2a", 0.4524, 0, 0.5863], ["F", "2a", 0.4513, 0, 0.0855], ["F", "2a", 0.4791, 0, 0.8396], ["F", "2a", 0.482, 0, 0.3459], ["F", "2a", 0.6193, 0, 0.1908], ["F", "2a", 0.6258, 0, 0.6991], ["F", "2a", 0.6745, 0, 0.0031], ["F", "2a", 0.676, 0, 0.4977], ["F", "2a", 0.8095, 0, 0.4383], ["F", "2a", 0.8153, 0, 0.9257], ["F", "2a", 0.846, 0, 0.2355], ["F", "2a", 0.8474, 0, 0.7217]], "relaxed_in": "r²SCAN", "starting_structure": "a calculated one from the Materials Project"}, "ground_state": {"method": "r²SCAN", "program": "dft", "energy_above_hull_meV_per_atom": 14, "magnetic_order": "none"}, "notes_on_the_results": {"notes": ["Where the asymmetry is near 1, Vzz's sign and axis say little."]}, "run_times": {"this_property": ["r²SCAN single point with electric field gradients (24 atoms, 120 k-points): 15 s on 16 vCPUs (AMD EPYC)."]}}